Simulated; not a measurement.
{"film": "Mo", "face": "Mo(321)", "precursor": "Mo(CH2CHCH2)Cp(CO)2", "co_reactants": ["HCOOH"], "abbreviations": {"CpH": "cyclopentadiene, C5H6", "Cp": "cyclopentadienyl, C5H5"}, "about": "A calculated cycle of thermal atomic layer deposition (ALD), in growth on one face of the film itself, so it says nothing of nucleation on another material. Its values are calculated, and use a measurement only where they say so. The precursor and the process may never have been tried, and volatility wasn't calculated. * marks an adsorbed species, (g) a gas and (s) a solid. Formulas show which atoms are joined, and no multiple bonds.", "caveat": "In rev-vdW-DF2's tests of this slab with Cl, CO and an adatom, a finer k-mesh than the energies' moved an energy of adsorption by up to 0.02 eV (0.9%), a wider cell (where the site was the same) by 0.010 eV (0.5%), and more held layers by 0.007 eV (0.4%), where the percentages are of those energies' mean size.", "series": ["Thermal ALD on Mo(321) with HCOOH, in which the metal's precursor changes", "Thermal ALD on Mo(321) from Mo(CH2CHCH2)Cp(CO)2, in which the co-reactant changes", "Thermal ALD from Mo(CH2CHCH2)Cp(CO)2 and HCOOH, in which the film or its face changes"], "conditions": "Mo(CH2CHCH2)Cp(CO)2 at 10 Pa for 2 s, then HCOOH at 100 Pa for 10 s, each followed by 5 s in vacuum.", "method": {"slab": "The slab was cut from the crystal at rev-vdW-DF2's lattice (a = 3.149 Å), and is 8.2 Å thick, with its lowest 45% of atoms held. It has narrow (110) terraces, between close-packed steps.", "dft": "Plane-wave PAW DFT in our DFT code. Each adsorbed fragment and each step was calculated alone on a slab about 11 to 14 Å wide. Learned potentials proposed poses and paths, and rev-vdW-DF2 gave the structures and the adsorbates' harmonic vibrations. r²SCAN+rVV10, optB88-vdW and RPBE are single points on those. optB88-vdW is close kin to rev-vdW-DF2, so their agreement shows little. RPBE has no dispersion, and can leave a molecule unbound on those structures, which acts as a false barrier to its landing, so its kinetics means little for bulky precursors.", "network": "The steps were listed by rule: the loss of each ligand, the scissions of small fragments, chosen transfers of H and of ligands, and the ways to volatile products. A step outside that list may be faster. A metal complex or silane that any of our cycles doses is taken only in the pose in which it lands, even where a step makes it on the face. Some have a form that is lower by 0.2 to about 2 eV, so such a step can be far too slow. A larger ligand breaks down only by the one or two routes that a rough search with the learned potential PET-MAD found easiest, and takes H in one order. That choice matters: for one Ru precursor, adding other cycles' carbon fragments cut the growth 7 to 600 times, and the precursor's own deposition thousands of times.", "rates": "Harmonic transition-state theory, on the adsorbates' own modes less a saddle's lowest, with those under 50 cm⁻¹ raised to that, and ideal gases with their full entropy. There's no tunnelling, and equivalent paths count once. Diffusion and a molecule's landing in its adsorbed state are assumed to have no barrier. An atom joins or leaves a solid, with no barrier, as a bare adatom. On a flat face a lone one usually lies well above the solid, so the last ligand may leave more easily at a real step or island. A metal atom can also do so with one of the face's O, as at a kink, and in a further run with one halogen. Either can give etching, which may or may not be real. Where DFT's layers of a compound film's own elements, or of Al or Zn, gather into islands, atoms also pass straight between those and the solids, which can speed etching as well as growth, though a step's values are a lone adatom's. Other atoms first have to leave theirs.", "simulation": "Our own mean-field rate equations, with 15 sites a nm² and nothing fitted to measurements, ran from the clean face for up to 100 cycles. Residues can go on building up for thousands, so even a growth that isn't marked as still changing may later fall, or stop. By-products never return, one with a metal, Si or B but no C or H leaves no faster than its vapour pressure in that functional allows (where it isn't also a reactant, and the calculated solids and 100 Pa of O2 can make it up; RPBE's is often many powers of ten above the others', and can give false etching), and the face keeps its structure. In a cycle, residues stay on top and block the face, and a solid that their chemical potentials favour is only noted. The precursor was also run by itself, on the steps that all its cycles on this face share, and once more with its metal's carbides, nitrides, oxides and phosphides free to grow and one atomic layer of the film within reach. Any carbon of its own can also become graphite, with no barrier, in a third such run, and in no other. In those three its own O, and its N except on a nitride, are crowded as its other fragments are. No other solid has a surface of its own, so the model can miss the growth of an oxide that ends a real window. The cycles ended sooner only where they repeated exactly, or were very slow to integrate. Any others are marked as still changing if their deposit varied by over 5% plus 0.005 atoms a nm² in the last 30, unless they swing. A swing's mean can depend on the time steps. Bare foreign adatoms that are under 1e-20 a site name no solid, unless the face also holds islands of them, or bare carbon chains.", "crowding": "A fragment's binding weakens as in DFT's layers of it, or of one with the same two or more atoms other than H, and steeply beyond the densest, which a small cell can make too sharp for a large ligand. Any other, and NH3, is raised by the layer's spreading pressure times its van der Waals footprint, and if it's volatile by at most its binding. Any attraction in DFT's layers is left out, unless single atoms gather into islands. A gas with a calculated vapour pressure counts as volatile above 1e-4 Pa, a sharp switch that can itself start or stop the growth. Only this cycle's own layers lend their curves, so another cycle on this face may crowd the same fragment differently. A molecule that may lie on top of the layer takes almost no room, so one that evaporates slowly can pile up past a layer. A metal complex's saddle is raised as its reactants are, and any other by the mean of its two sides. There are no hydrogen bonds between unlike species, so NH3 and H2O are hindered too much. In 5678 of our rev-vdW-DF2 calculations of a fragment or a saddle in a layer of another, made after this rule was chosen, the mean rise was 0.52 eV, and 0.80 eV by this rule, whose mean error was 0.50 eV (77% of the rises' mean size). 40% of those layers were of O, CO, Cl or F, and 75% on pure metals. A full layer can jam, since a step's products need their whole size in it, which can give a false lack of growth. Growth can be very sensitive to those sizes: making one residue 7% smaller cut one cycle's a hundredfold, and giving fragments that differ only in H their own sizes, in place of one, moved some onsets by over 200 K, in several functionals alike. The model also assumes that H crowds only H, that bare metal atoms crowd only each other, that a co-reactant's own O, N, halogen, Si, B, Al or Zn species crowd only each other (but for O beside a halide or oxide precursor), and that all the rest crowd each other. In DFT's layers those groups do crowd each other. The assumption stands in for a real layer's defects and for reactions on top of it, so the groups' amounts can add up to more than a real face holds. One further run has a single group. Where a layer was calculated in two cells, and its lone fragment binds more strongly in the wider one than in the narrower, that gain is left out, as is any smaller repulsion."}, "checks_against_measurements": ["This model missed our pass mark against published processes (70% of each outcome right, and temperatures within 50 K, better than guessing their median and 75% in order). So did an earlier version, whose cases guided its changes. It ran at its own doses, on flat faces, and is fitted to no case, but wasn't built blind to any. Growth counted, self-limited or not, at any temperature that the paper tried, unless one foreign solid stayed favoured. The figures are rev-vdW-DF2's. Its new cases are too few for a pass. Of 6 processes that grew the metal, it grew it in 3, but all of those are just old cases with one more dose. In 6 that grew an oxide or a nitride, it grew no metal, but nothing else either. For 7 precursors, its temperatures of decomposition were a mean 219 K from the published ones (42% of the absolute temperature; +162 K with its sign), or 120 K (23%; +40 K) if their carbon can become graphite, against 85 K for guessing their median. Many of the published ones are only upper bounds, and one is disputed. On the old cases, which are no test of the changes, it grew the metal in 19 of the 24 that did (RPBE in 4, and rev-vdW-DF2 in 2 if every adsorbate crowds every other), and wrongly in 3 of the 11 that didn't. It was off by 78 K (16%; +58 K) in 18 lowest reported temperatures of growth, against 47 K for guessing, and by 267 K (50%; +255 K) in 8 of decomposition, or 126 K (24%; +37 K) with graphite, against 86 K. Temperatures outside 50 to 650 °C count as those ends, and without graphite 9 of the 15 precursors didn't decompose below 650 °C. Most of the processes that grew the metal burn the ligands of Ru, Rh or Ir, and none confirms the model's growth from a chloride, or of a silicide or an aluminide.", "Against the tabulated enthalpies of 26 whole reactions of 12 precursors (halides, carbonyls and RuO₄), for each molecule of precursor, the mean absolute error was 1.57 eV (47% of the mean size) in rev-vdW-DF2, 1.59 (47%) in r²SCAN+rVV10, 1.94 (57%) in optB88-vdW and 1.76 (52%) in RPBE. Every one was too far uphill in every method, so the methods' spread doesn't show this error. VASP repeated three of them in all but RPBE, and was a further 0.05 to 0.36 eV uphill (2% to 13% of the error). In rev-vdW-DF2, 93 differences between them of over 0.3 eV (5.1 on average) were 15% off, and 95% had the right sign. So rev-vdW-DF2 missed our pass mark (0.5 eV and 15%). For 3 that burn two precursors' ligands, the mean absolute error was 5.53 eV (8.9% of the mean size) in rev-vdW-DF2, 4.46 (7.1%) in r²SCAN+rVV10, 5.67 (9.1%) in optB88-vdW and 4.88 (7.8%) in RPBE. So rev-vdW-DF2 missed our pass mark (the same).", "Against 15 barriers of small molecules on Ru, Rh, Ir and NiAl, derived from measurements (three are those of functionals that match molecular beams, one of them RPBE), the mean absolute error was 0.41 eV (46% of the mean size) in rev-vdW-DF2, 0.50 (55%) in r²SCAN+rVV10, 0.35 (39%) in optB88-vdW and 0.16 (18%) in RPBE. On average rev-vdW-DF2 put the 7 from the gas 0.56 eV (77%) too low, the 5 splittings on the surface 0.29 eV (31%) too low and the 3 recombinations 0.28 eV (22%) too high. In rev-vdW-DF2, 29 differences between them of over 0.2 eV (0.87 on average) were 58% off, and 86% had the right sign. So rev-vdW-DF2 missed our pass mark (0.2 eV and 25%, with differences under 50% off and 85% right in sign). RPBE met it. Trends between faces are barely tested. No measured case had a halogen, a precursor or a large ligand, or was on Mo or a silicide.", "Against 9 binding energies of H, O and small molecules on Ru, Rh and Ir, derived from measurements, the mean absolute error was 0.33 eV (29% of the mean size) in rev-vdW-DF2, 0.49 (43%) in r²SCAN+rVV10, 0.33 (29%) in optB88-vdW and 0.29 (25%) in RPBE. In rev-vdW-DF2, all of them were too strong. RPBE's error is mostly that of NH₃ and two alkanes, which it binds too weakly or not at all. In rev-vdW-DF2, 7 differences between them of over 0.2 eV (0.61 on average) were 25% off, and 100% had the right sign. So rev-vdW-DF2 missed our pass mark (0.2 eV and 25%, with differences under 50% off and 85% right in sign). Trends between faces are barely tested. No measured case had a halogen, a precursor or a large ligand, or was on Mo or a compound."], "this_network": {"fragments": 70, "steps": {"with a saddle": 111, "with no saddle on their lowest proposed path": 2, "with an estimated top": 1}, "layers": 14}, "how_steps_are_given": "Each functional's list is the reaction energy and the barrier (electronic, in eV), and log10 of the rate constant per second at 200, 300 and 400 °C. All are for the bare face, and count from reactants that lie apart, so crowding changes them. A rate is the constant times each reactant's coverage, and a landing's is for one site at its dose's pressure. The bonds and the prefactor are rev-vdW-DF2's, and the prefactor goes with the electronic barrier at 300 °C. The lists of fastest steps rank only scissions, chosen transfers and desorption, and not additions or most other reverse steps, which may be faster.", "cycle": {"simulation": "rev-vdW-DF2's at 375 °C", "outcome": "self-limited growth", "its last cycle's balance for each Mo atom, to two figures, without traces but with side reactions, which an endless supply of gas can make huge": "Mo(CH2CHCH2)Cp(CO)2(g) + 5.2e+06 HCOOH(g) → Mo(s) + 0.38 CH2CCH2(g) + 5.2e+06 CO2(g) + 16 CO(g) + 5.2e+06 H2(g) + 0.53 H2O(g)", "route": "One closed route along that cycle's net flows, for one unit of Mo. Others run beside it, so its net reaction needn't be the balance.", "net": {"reaction": "Mo(CH2CHCH2)Cp(CO)2(g) + 8 HCOOH(g) → Mo(s) + 18 CO(g) + 13 H2(g)", "electronic energy, and free energy at 200, 300 and 400 °C with each gas at 1 bar, in eV": {"rev-vdW-DF2": [21.29, 3.18, 0.13, -2.93], "r²SCAN+rVV10": [23.14, 5.03, 1.98, -1.09], "optB88-vdW": [19.91, 1.79, -1.26, -4.32], "RPBE": [18.13, 0.02, -3.03, -6.1]}, "agreement": "The functionals disagree on the sign at 300 °C, where they differ by up to 5.01 eV, or 313% of its mean size.", "by_other_methods": {"about": "Enthalpy at 298 K, partly from measurement. The gases and the solid's free atoms are in each method, in Gaussians, with rev-vdW-DF2's vibrations. The atoms condense by their elements' measured enthalpies of sublimation (CRC Handbook, 2000), and a compound forms from its elements in rev-vdW-DF2. It has no spin–orbit coupling, whose lowering of a heavy atom would put deposition further downhill. No rate or simulation uses it. Against the tabulated enthalpies of 12 reductions of gaseous halides and oxides by H₂, the mean absolute error was 0.46 eV (20% of the mean size) in ωB97M-V, 0.55 (23%) in ωB97M(2) and 0.35 (15%) in CCSD(T). So ωB97M-V missed our pass mark (0.5 eV and 15%). On the 26 reactions by which the slabs' methods were checked, the mean absolute error was 0.72 eV (21% of the mean size) in ωB97M-V, 0.85 (25%) in ωB97M(2) and 0.32 (9.4%) in CCSD(T). On the 3 that burn ligands, the mean absolute error was 1.68 eV (2.7% of the mean size) in ωB97M-V, 1.68 (2.7%) in ωB97M(2) and 0.32 (2.1%) in CCSD(T) (on the 1 that gave a value). No scored case had Rh or Ir.", "enthalpy_at_25_°C_eV": {"CCSD(T)": 11.75, "ωB97M-V": 12.6, "ωB97M(2)": 12.78}}}, "doses": [{"dose": "Mo(CH2CHCH2)Cp(CO)2", "sum": "Mo(CH2CHCH2)Cp(CO)2(g) → Mo(s) + 2 CO(g) + 5 H2(g) + 3 C2* + 2 C*", "steps": [{"step": "Mo(CH2CHCH2)Cp(CO)2(g) → Mo(CH2CHCH2)Cp(CO)2*", "rev-vdW-DF2": [-5.69, 0.0, 3.7, 3.7, 3.6], "r²SCAN+rVV10": [-6.36, 0.0, 3.7, 3.7, 3.6], "optB88-vdW": [-5.18, 0.0, 3.7, 3.7, 3.6], "RPBE": [-2.35, 0.0, 3.7, 3.7, 3.6]}, {"step": "Mo(CH2CHCH2)Cp(CO)2* → Mo(CH2CHCH2)(CO)2* + (Cp)*", "rev-vdW-DF2": [-1.44, 0.53, 8.3, 9.2, 9.8], "r²SCAN+rVV10": [-1.68, 0.59, 7.6, 8.6, 9.3], "optB88-vdW": [-1.57, 0.51, 8.4, 9.3, 9.9], "RPBE": [-2.06, 0.44, 9.2, 9.9, 10.5], "bonds_at_the_saddle": "Mo–C 3.49 Å", "log10_prefactor": 13.8}, {"step": "Mo(CH2CHCH2)(CO)2* → Mo(CH2CHCH2)(CO)* + CO*", "rev-vdW-DF2": [-0.01, 0.52, 7.4, 8.3, 8.9], "r²SCAN+rVV10": [0.0, 0.53, 7.2, 8.2, 8.8], "optB88-vdW": [-0.02, 0.57, 6.8, 7.8, 8.5], "RPBE": [-0.06, 0.6, 6.5, 7.5, 8.3], "bonds_at_the_saddle": "Mo–C 3.05 Å", "log10_prefactor": 12.8}, {"step": "Mo(CH2CHCH2)(CO)* → Mo(CO)* + CH2CHCH2*", "rev-vdW-DF2": [0.13, 0.57, 6.6, 7.6, 8.4], "r²SCAN+rVV10": [0.14, 0.59, 6.4, 7.5, 8.2], "optB88-vdW": [0.14, 0.64, 5.8, 7.0, 7.8], "RPBE": [0.15, 0.75, 4.7, 6.1, 7.0], "bonds_at_the_saddle": "Mo–C 3.17 Å", "log10_prefactor": 12.6}, {"step": "(Cp)* → cyclo[CCHCHCHCH]* + H*", "rev-vdW-DF2": [-0.28, 0.66, 6.9, 8.0, 8.7], "r²SCAN+rVV10": [-0.35, 0.7, 6.6, 7.7, 8.4], "optB88-vdW": [-0.29, 0.69, 6.7, 7.7, 8.5], "RPBE": [-0.28, 0.68, 6.7, 7.8, 8.6], "bonds_at_the_saddle": "C–H 1.63 Å", "log10_prefactor": 13.8}, {"step": "cyclo[CCHCHCHCH]* → CHCHCHCHC*", "rev-vdW-DF2": [-0.5, 1.06, 3.4, 5.1, 6.3], "r²SCAN+rVV10": [-0.57, 1.11, 2.9, 4.7, 6.0], "optB88-vdW": [-0.32, 1.24, 1.4, 3.5, 4.9], "RPBE": [0.07, 1.59, -2.3, 0.4, 2.3], "bonds_at_the_saddle": "C–C 1.92 Å", "log10_prefactor": 14.4}, {"step": "CHCHCHCHC* → CHCHC* + C2H2*", "rev-vdW-DF2": [-0.55, 0.79, 5.2, 6.6, 7.6], "r²SCAN+rVV10": [-0.65, 0.81, 5.0, 6.4, 7.4], "optB88-vdW": [-0.61, 0.78, 5.3, 6.7, 7.6], "RPBE": [-0.88, 0.73, 5.9, 7.2, 8.1], "bonds_at_the_saddle": "C–C 1.94 Å", "log10_prefactor": 13.6}, {"step": "CH2CHCH2* → CH2CCH2* + H*", "rev-vdW-DF2": [-0.14, 0.88, 5.3, 6.6, 7.5], "r²SCAN+rVV10": [-0.19, 0.92, 4.9, 6.2, 7.2], "optB88-vdW": [0.03, 1.03, 3.7, 5.3, 6.4], "RPBE": [0.24, 1.26, 1.2, 3.2, 4.7], "bonds_at_the_saddle": "C–H 1.67 Å", "log10_prefactor": 14.3}, {"step": "CH2CCH2* → CH2CCH* + H*", "rev-vdW-DF2": [-0.77, 0.35, 10.4, 10.9, 11.2], "r²SCAN+rVV10": [-0.83, 0.33, 10.5, 11.0, 11.3], "optB88-vdW": [-0.81, 0.4, 9.8, 10.4, 10.8], "RPBE": [-0.81, 0.41, 9.7, 10.3, 10.8], "bonds_at_the_saddle": "C–H 1.43 Å", "log10_prefactor": 13.9}, {"step": "CH2CCH* → CHCCH* + H*", "rev-vdW-DF2": [-0.4, 0.58, 8.3, 9.2, 9.8], "r²SCAN+rVV10": [-0.52, 0.57, 8.4, 9.2, 9.8], "optB88-vdW": [-0.39, 0.63, 7.7, 8.7, 9.4], "RPBE": [-0.42, 0.58, 8.3, 9.1, 9.8], "bonds_at_the_saddle": "C–H 1.53 Å", "log10_prefactor": 14.2}, {"step": "CHCCH* → CHC* + CH*", "rev-vdW-DF2": [-0.5, 0.7, 6.3, 7.6, 8.5], "r²SCAN+rVV10": [-0.55, 0.73, 6.1, 7.4, 8.3], "optB88-vdW": [-0.45, 0.75, 5.8, 7.1, 8.1], "RPBE": [-0.39, 0.81, 5.2, 6.6, 7.7], "bonds_at_the_saddle": "C–C 2.02 Å", "log10_prefactor": 13.7}, {"step": "CHCHC* → CHC* + CH*", "rev-vdW-DF2": [-0.34, 0.89, 4.5, 6.1, 7.2], "r²SCAN+rVV10": [-0.42, 0.95, 3.9, 5.5, 6.7], "optB88-vdW": [-0.24, 1.05, 2.9, 4.7, 6.0], "RPBE": [-0.14, 1.14, 2.0, 3.9, 5.4], "bonds_at_the_saddle": "C–C 1.87 Å", "log10_prefactor": 13.9}, {"step": "Mo(CO)* → Mo* + CO*", "rev-vdW-DF2": [0.22, 0.49, 8.0, 9.0, 9.7], "r²SCAN+rVV10": [0.35, 0.66, 6.2, 7.5, 8.4], "optB88-vdW": [0.16, 0.35, 9.5, 10.2, 10.7], "RPBE": [0.07, 0.07, 12.4, 12.6, 12.8], "bonds_at_the_saddle": "Mo–C 2.79 Å", "log10_prefactor": 13.3}, {"step": "C2H2* → CHC* + H*", "rev-vdW-DF2": [-0.31, 0.71, 7.3, 8.4, 9.2], "r²SCAN+rVV10": [-0.37, 0.75, 6.9, 8.1, 8.9], "optB88-vdW": [-0.28, 0.79, 6.4, 7.7, 8.6], "RPBE": [-0.19, 0.89, 5.4, 6.8, 7.9], "bonds_at_the_saddle": "C–H 1.55 Å", "log10_prefactor": 14.6}, {"step": "CHC* → C2* + H*", "times": "3", "rev-vdW-DF2": [-0.21, 0.73, 6.6, 7.7, 8.6], "r²SCAN+rVV10": [-0.31, 0.73, 6.5, 7.7, 8.5], "optB88-vdW": [-0.24, 0.76, 6.2, 7.4, 8.3], "RPBE": [-0.24, 0.77, 6.1, 7.3, 8.2], "bonds_at_the_saddle": "C–H 1.43 Å", "log10_prefactor": 14.1}, {"step": "CO* → CO(g)", "times": "2", "rev-vdW-DF2": [2.23, 2.23, -7.3, -3.2, -0.4], "r²SCAN+rVV10": [2.42, 2.42, -9.3, -4.9, -1.8], "optB88-vdW": [2.12, 2.12, -6.1, -2.3, 0.4], "RPBE": [1.59, 1.59, -0.5, 2.4, 4.4], "log10_prefactor": 16.4}, {"step": "CH* → C* + H*", "times": "2", "rev-vdW-DF2": [-0.18, 0.76, 6.0, 7.2, 8.1], "r²SCAN+rVV10": [-0.26, 0.78, 5.8, 7.1, 8.0], "optB88-vdW": [-0.19, 0.8, 5.6, 6.9, 7.9], "RPBE": [-0.2, 0.76, 6.0, 7.2, 8.1], "bonds_at_the_saddle": "C–H 1.55 Å", "log10_prefactor": 13.9}, {"step": "2 H* → H2*", "times": "5", "rev-vdW-DF2": [1.09, 1.13, 1.6, 3.8, 5.3], "r²SCAN+rVV10": [1.22, 1.23, 0.1, 2.6, 4.3], "optB88-vdW": [1.1, 1.15, 1.4, 3.6, 5.1], "RPBE": [1.1, 1.13, 1.5, 3.7, 5.2], "bonds_at_the_saddle": "H–H 1.11 Å", "log10_prefactor": 13.7}, {"step": "H2* → H2(g)", "times": "5", "rev-vdW-DF2": [0.44, 0.44, 10.3, 11.0, 11.5], "r²SCAN+rVV10": [0.57, 0.57, 8.9, 9.9, 10.5], "optB88-vdW": [0.41, 0.41, 10.6, 11.3, 11.8], "RPBE": [0.27, 0.27, 12.1, 12.5, 12.8], "log10_prefactor": 14.9}, {"step": "Mo* → Mo(s)", "reaction_energy_eV": {"rev-vdW-DF2": -0.52, "r²SCAN+rVV10": -0.58, "optB88-vdW": -0.5, "RPBE": -0.5}}]}, {"dose": "HCOOH", "sum": "8 HCOOH(g) + 3 C2* + 2 C* → 16 CO(g) + 8 H2(g)", "steps": [{"step": "HCOOH(g) → HCOOH*", "times": "8", "rev-vdW-DF2": [-1.76, 0.0, 5.1, 5.0, 5.0], "r²SCAN+rVV10": [-2.05, 0.0, 5.1, 5.0, 5.0], "optB88-vdW": [-1.76, 0.0, 5.1, 5.0, 5.0], "RPBE": [-1.07, 0.0, 5.1, 5.0, 5.0]}, {"step": "HCOOH* → HCOO* + H*", "times": "8", "rev-vdW-DF2": [-1.4, 0.6, 8.2, 9.0, 9.5], "r²SCAN+rVV10": [-1.49, 0.63, 7.9, 8.7, 9.3], "optB88-vdW": [-1.49, 0.69, 7.3, 8.2, 8.9], "RPBE": [-1.48, 1.07, 3.2, 4.9, 6.0], "bonds_at_the_saddle": "O–H 1.28 Å", "log10_prefactor": 14.3}, {"step": "HCOO* → HCO* + O*", "times": "8", "rev-vdW-DF2": [-1.2, 0.37, 9.1, 9.7, 10.1], "r²SCAN+rVV10": [-1.34, 0.39, 8.9, 9.5, 10.0], "optB88-vdW": [-1.14, 0.42, 8.7, 9.3, 9.8], "RPBE": [-0.81, 0.86, 3.9, 5.4, 6.4], "bonds_at_the_saddle": "O–C 1.73 Å", "log10_prefactor": 13.0}, {"step": "HCO* → CO* + H*", "times": "8", "rev-vdW-DF2": [-0.43, 0.56, 9.0, 9.8, 10.4], "r²SCAN+rVV10": [-0.46, 0.59, 8.7, 9.6, 10.2], "optB88-vdW": [-0.4, 0.64, 8.2, 9.1, 9.8], "RPBE": [-0.45, 0.64, 8.1, 9.1, 9.8], "bonds_at_the_saddle": "C–H 1.51 Å", "log10_prefactor": 14.8}, {"step": "C2* + O* → CCO*", "times": "3", "rev-vdW-DF2": [1.62, 1.89, -7.2, -3.7, -1.3], "r²SCAN+rVV10": [1.78, 2.08, -9.2, -5.4, -2.7], "optB88-vdW": [1.64, 1.9, -7.4, -3.8, -1.4], "RPBE": [1.56, 1.85, -6.9, -3.4, -1.0], "bonds_at_the_saddle": "C–O 1.71 Å", "log10_prefactor": 12.9}, {"step": "CCO* → CO* + C*", "times": "3", "rev-vdW-DF2": [0.04, 0.85, 4.3, 5.8, 6.9], "r²SCAN+rVV10": [0.06, 0.98, 2.9, 4.7, 6.0], "optB88-vdW": [0.04, 0.85, 4.3, 5.8, 6.9], "RPBE": [0.0, 0.85, 4.3, 5.9, 6.9], "bonds_at_the_saddle": "C–C 1.98 Å", "log10_prefactor": 13.3}, {"step": "C* + O* → CO*", "times": "5", "rev-vdW-DF2": [1.35, 1.9, -6.9, -3.4, -0.9], "r²SCAN+rVV10": [1.5, 2.06, -8.6, -4.8, -2.1], "optB88-vdW": [1.36, 1.9, -6.9, -3.4, -0.9], "RPBE": [1.21, 1.83, -6.2, -2.8, -0.4], "bonds_at_the_saddle": "C–O 1.81 Å", "log10_prefactor": 13.3}, {"step": "CO* → CO(g)", "times": "16", "values": "as above"}, {"step": "2 H* → H2*", "times": "8", "values": "as above"}, {"step": "H2* → H2(g)", "times": "8", "values": "as above"}]}]}, "competing_reactions": {"fastest_steps_of_each_reactant_and_ligand": {"Mo(CH2CHCH2)Cp(CO)2*": [{"step": "Mo(CH2CHCH2)Cp(CO)2* → Mo(CH2CHCH2)Cp(CO)* + CO*", "rev-vdW-DF2": [-0.7, 0.5, 8.3, 9.2, 9.9], "r²SCAN+rVV10": [-0.9, 0.5, 8.2, 9.1, 9.8], "optB88-vdW": [-0.75, 0.46, 8.7, 9.5, 10.1], "RPBE": [-1.03, 0.37, 9.6, 10.3, 10.8], "bonds_at_the_saddle": "Mo–C 3.07 Å", "log10_prefactor": 13.6}, {"step": "Mo(CH2CHCH2)Cp(CO)2* → Mo(CH2CHCH2)(CO)2* + (Cp)*", "values": "as above"}, {"step": "Mo(CH2CHCH2)Cp(CO)2* → MoCp(CO)2* + CH2CHCH2*", "note": "Its top is the highest of several saddles.", "rev-vdW-DF2": [-1.09, 0.64, 6.8, 7.9, 8.7], "r²SCAN+rVV10": [-1.23, 0.64, 6.7, 7.8, 8.6], "optB88-vdW": [-1.26, 0.6, 7.2, 8.2, 8.9], "RPBE": [-1.69, 0.71, 6.0, 7.3, 8.1], "bonds_at_the_saddle": "Mo–C 2.42 Å", "log10_prefactor": 13.5}, {"step": "Mo(CH2CHCH2)Cp(CO)2* → Mo(CH2CHCH2)Cp(CO)2(g)", "rev-vdW-DF2": [5.69, 5.69, -42.1, -31.1, -23.4], "r²SCAN+rVV10": [6.36, 6.36, -49.2, -37.0, -28.5], "optB88-vdW": [5.18, 5.18, -36.7, -26.6, -19.6], "RPBE": [2.35, 2.35, -6.6, -1.8, 1.5], "log10_prefactor": 18.9}], "HCOOH*": [{"step": "HCOOH* → HCO* + OH*", "rev-vdW-DF2": [-1.83, 0.24, 10.8, 11.1, 11.4], "r²SCAN+rVV10": [-1.98, 0.25, 10.7, 11.0, 11.3], "optB88-vdW": [-1.85, 0.22, 11.0, 11.3, 11.6], "RPBE": [-1.63, 0.52, 7.7, 8.6, 9.3], "bonds_at_the_saddle": "C–O 1.73 Å", "log10_prefactor": 13.2}, {"step": "HCOOH* → COOH* + H*", "rev-vdW-DF2": [-0.6, 0.31, 10.7, 11.1, 11.4], "r²SCAN+rVV10": [-0.69, 0.3, 10.9, 11.2, 11.5], "optB88-vdW": [-0.58, 0.37, 10.1, 10.6, 10.9], "RPBE": [-0.54, 0.45, 9.2, 9.9, 10.3], "bonds_at_the_saddle": "C–H 1.41 Å", "log10_prefactor": 13.8}, {"step": "HCOOH* → CHOH* + O*", "rev-vdW-DF2": [-1.11, 0.4, 8.9, 9.5, 10.0], "r²SCAN+rVV10": [-1.12, 0.44, 8.4, 9.1, 9.7], "optB88-vdW": [-1.1, 0.39, 8.9, 9.6, 10.0], "RPBE": [-0.76, 0.89, 3.6, 5.2, 6.3], "bonds_at_the_saddle": "O–C 1.80 Å", "log10_prefactor": 13.0}, {"step": "HCOOH* → HCOOH(g)", "rev-vdW-DF2": [1.76, 1.76, -1.1, 2.1, 4.2], "r²SCAN+rVV10": [2.05, 2.05, -4.2, -0.5, 2.1], "optB88-vdW": [1.76, 1.76, -1.1, 2.1, 4.2], "RPBE": [1.07, 1.07, 6.3, 8.2, 9.5], "log10_prefactor": 17.5}], "CH2CHCH2*": [{"step": "CH2CHCH2* → CH2CCH2* + H*", "values": "as above"}], "(Cp)*": [{"step": "(Cp)* → cyclo[CCHCHCHCH]* + H*", "values": "as above"}], "CO*": [{"step": "CO* → C* + O*", "rev-vdW-DF2": [-1.35, 0.55, 7.0, 7.9, 8.6], "r²SCAN+rVV10": [-1.5, 0.56, 6.8, 7.8, 8.5], "optB88-vdW": [-1.36, 0.54, 7.1, 8.0, 8.7], "RPBE": [-1.21, 0.62, 6.2, 7.3, 8.1], "bonds_at_the_saddle": "C–O 1.81 Å", "log10_prefactor": 12.8}, {"step": "CO* → CO(g)", "values": "as above"}]}, "the_precursor_alone": {"about": "One dose and purge of the precursor on the clean face at 400 °C, in rev-vdW-DF2's simulation.", "gases_given_off_less_taken_up_per_nm2": {"H2(g)": 5.9, "CO(g)": 2.3, "Mo(CH2CHCH2)Cp(CO)2(g)": -1.4, "CH2CCH2(g)": 0.49}, "left_on_each_nm2": {"C*": 4.4, "C2*": 2.9, "O*": 0.51}, "one_of_its_routes": "Mo(CH2CHCH2)Cp(CO)2(g) → Mo(s) + CH2CCH2(g) + 2 CO(g) + 3 H2(g) + 2 C2* + C*", "steps": [{"step": "Mo(CH2CHCH2)Cp(CO)2(g) → Mo(CH2CHCH2)Cp(CO)2*", "values": "as above"}, {"step": "Mo(CH2CHCH2)Cp(CO)2* → Mo(CH2CHCH2)(CO)2* + (Cp)*", "values": "as above"}, {"step": "Mo(CH2CHCH2)(CO)2* → Mo(CH2CHCH2)(CO)* + CO*", "values": "as above"}, {"step": "Mo(CH2CHCH2)(CO)* → Mo(CO)* + CH2CHCH2*", "values": "as above"}, {"step": "(Cp)* → cyclo[CCHCHCHCH]* + H*", "values": "as above"}, {"step": "cyclo[CCHCHCHCH]* → CHCHCHCHC*", "values": "as above"}, {"step": "CHCHCHCHC* → CHCHC* + C2H2*", "values": "as above"}, {"step": "CH2CHCH2* → CH2CCH2* + H*", "values": "as above"}, {"step": "CH2CCH2* → CH2CCH2(g)", "rev-vdW-DF2": [3.04, 3.04, -15.0, -9.3, -5.3], "r²SCAN+rVV10": [3.38, 3.38, -18.5, -12.2, -7.8], "optB88-vdW": [2.8, 2.8, -12.4, -7.1, -3.5], "RPBE": [1.86, 1.86, -2.4, 1.1, 3.6], "log10_prefactor": 17.5}, {"step": "CHCHC* → CHC* + CH*", "values": "as above"}, {"step": "Mo(CO)* → Mo* + CO*", "values": "as above"}, {"step": "C2H2* → CHC* + H*", "values": "as above"}, {"step": "CHC* → C2* + H*", "times": "2", "values": "as above"}, {"step": "CO* → CO(g)", "times": "2", "values": "as above"}, {"step": "CH* → C* + H*", "values": "as above"}, {"step": "2 H* → H2*", "times": "3", "values": "as above"}, {"step": "H2* → H2(g)", "times": "3", "values": "as above"}, {"step": "Mo* → Mo(s)", "values": "as above"}]}, "by_thermodynamics": {"about": "Each reactant's most favourable overall reaction by itself or with the film, whatever its rate, among the calculated solids and this network's gases, by rev-vdW-DF2's free energy at 300 °C.", "Mo(CH2CHCH2)Cp(CO)2": {"reaction": "20 Mo(s) + Mo(CH2CHCH2)Cp(CO)2(g) → 10 Mo2C(s) + MoO2(s) + 5 H2(g)", "electronic energy, and free energy at 200, 300 and 400 °C with each gas at 1 bar, in eV": {"rev-vdW-DF2": [-9.21, -12.23, -12.58, -12.96], "r²SCAN+rVV10": [-8.45, -11.48, -11.83, -12.21], "optB88-vdW": [-8.87, -11.89, -12.24, -12.62], "RPBE": [-5.31, -8.34, -8.69, -9.06]}, "agreement": "The functionals agree on the sign at 300 °C, where they differ by up to 3.89 eV, or 34% of its mean size."}, "HCOOH": {"reaction": "3 Mo(s) + HCOOH(g) → Mo2C(s) + MoO2(s) + H2(g)", "electronic energy, and free energy at 200, 300 and 400 °C with each gas at 1 bar, in eV": {"rev-vdW-DF2": [-2.92, -2.76, -2.68, -2.61], "r²SCAN+rVV10": [-3.05, -2.89, -2.81, -2.74], "optB88-vdW": [-3.18, -3.03, -2.95, -2.87], "RPBE": [-1.71, -1.56, -1.48, -1.4]}, "agreement": "The functionals agree on the sign at 300 °C, where they differ by up to 1.47 eV, or 59% of its mean size."}}, "decomposition_in_the_gas": {"method": "Single points in Gaussian bases in our DFT code, on PBE0-D3(BJ) structures, for the single steps that a search with the learned potential OrbMol-v2 found likeliest. Saddles have transition-state theory's rates, and bonds that break without one a ceiling, from rejoining at every collision. The rates are for 10 Pa of the vapour in 100 Pa of N2, and are forward ones alone, so less is lost where the products rejoin. Surfaces, chains and routes of several steps aren't counted, and can be far faster. Against 5 measured rates of silanes' and aluminium alkyls' eliminations at high pressure, the rates were off by a mean factor of 18.1 in ωB97M-V, 19.8 in PBE0-D3(BJ) and 86.0 in r²SCAN-D4. As free-energy barriers, in ωB97M-V, 8 differences between them of over 0.2 eV (0.68 on average) were 29% off, and 100% had the right sign. So ωB97M-V missed our pass mark (tenfold, with differences under 50% off and 85% right in sign). No transition metal's rate was checked, nor the slowing at low pressure. These rates aren't in the simulation.", "Mo(CH2CHCH2)Cp(CO)2": {"fastest_at_400_°C": "Mo(CH2CHCH2)Cp(CO)2 → Mo(CH2CHCH2)Cp(CO) + CO", "log10 of a ceiling on the calculated channels' forward rate per second at 200, 300 and 400 °C": {"ωB97M-V": [-2.1, 1.5, 4.0], "PBE0-D3(BJ)": [-6.0, -1.7, 1.3], "r²SCAN-D4": [-6.8, -2.4, 0.7], "ωB97M(2)": [-4.1, -0.2, 2.6], "CCSD(T)": [-3.4, 0.4, 3.1]}}, "HCOOH": {"fastest_at_400_°C": "HCOOH → H2O + CO", "log10 of the calculated channels' forward rate per second at 200, 300 and 400 °C": {"ωB97M-V": [-18.4, -13.1, -9.4], "PBE0-D3(BJ)": [-18.0, -12.8, -9.1], "r²SCAN-D4": [-16.7, -11.7, -8.2], "ωB97M(2)": [-18.3, -13.0, -9.3], "CCSD(T)": [-18.4, -13.1, -9.3]}}}}, "simulated_growth": {"about": "Simulated every 25 °C. Growth is the metal's atoms a nm² in the last cycle, and counts from 0.15. It's unlimited, as in chemical vapour deposition, if it's over 30 or if a dose of the precursor by itself still deposits over a quarter as much after 200 to 1,900 s of it, on the shared steps, which lack any traps or routes that this cycle's add. That deposit may then still be changing, by tenfold or more. What one reactant deposits otherwise is named at about that share, and etching is a net loss of the metal. Such rates assume an endless supply of gas. Self-limited growth needn't be saturated, since the cycle may clear the residues that stop a reactant by itself. A window is where growth is self-limited, the metal's share of the deposit is within 9 at.% of the film's, the precursor doesn't go on depositing with its residues, and no foreign solid is named. One is named only if it's favoured at the end of every dose (in unlimited growth, of the precursor's), among the elements and the incomplete set of compounds, nearly all binary, that were calculated. The face also has to hold over one atom a nm² of each of its foreign elements, even if only in whole ligands, so a solid may be favoured within a window too. Of several, the one that gains most for each of its atoms is named, though another may be more stable. All four functionals put every checked deposition from a halide, a carbonyl or RuO4 too far uphill, by about half of its enthalpy's mean size, so a lack of growth, or etching, may be false even where they agree.", "doubt": "In the model all sites are alike, and each fragment and top has the best place that was found, so on this face every site can act as the step's edge, and the terraces have no paths of their own. As the precursor lands, a ligand already lets go of much of its hold on the metal, so its binding includes that, and its first barriers aren't those of the whole molecule. Whether a search finds such a form is partly chance, and can make similar precursors' binding differ by over 2 eV. The precursor's carbon has no sink in the model's main runs, so any that stays shuts the face, and limits the growth by assumption. A lack of deposition by the precursor alone, or a window's upper end, is therefore no sign that it's stable. In the other limit, if its carbon can also become graphite with no barrier, which may be too easy, the precursor alone first goes on depositing at 150 °C in rev-vdW-DF2. Only bare C atoms and chains become graphite, so any other fragments can jam the face, and delay that by over 100 K. At 325 °C in optB88-vdW, where no growth is given, Mo starts to deposit within 200 more cycles, though perhaps not as the pure film. A functional was run so long at one temperature at most, so growth may start late at others too. Near or below the simulated amounts of C* and O*, DFT's layers rebuild the face or react, so their saturation is unsure, and a real face may go on reacting. Whether rev-vdW-DF2 has a window rests on which adsorbates are assumed to crowd each other.", "rev-vdW-DF2": {"outcomes": {"50 to 300 °C": "no growth of Mo, with solid C favoured", "325 to 650 °C": "self-limited growth"}, "°C": [100, 150, 200, 250, 300, 350, 400], "Mo in a cycle": [0, 0, 0, 0, 0, 2.5, 2.5], "Mo from the precursor alone, with no sink for its carbon": [0, 0, 0, 0, 0, 0, 0], "Mo from the precursor alone, if its residues can form solids, and its carbon graphite, with no barrier": [0, 0.19, 0.82, 0.11, 0.025, 0.029, 0.89], "C left in broken ligands by its first dose": [6.2, 15, 14, 13, 11, 10, 10], "at_300_°C_where_the_cycles_give_no_growth": {"left_on_each_nm2": {"O*": 12, "C2*": 6.8, "C*": 0.75}}}, "r²SCAN+rVV10": {"outcomes": {"50 to 300 °C": "no growth of Mo, with solid C favoured", "325 °C": "self-limited growth, with solid MoO2 favoured", "350 to 650 °C": "self-limited growth"}, "°C": [100, 150, 200, 250, 300, 350, 400], "Mo in a cycle": [0, 0, 0, 0, 0, 2.9, 3.0], "Mo from the precursor alone, with no sink for its carbon": [0.017, 0, 0, 0, 0, 0, 0], "Mo from the precursor alone, if its residues can form solids, and its carbon graphite, with no barrier": [0.029, 0.0068, 1.8, 1.7, 0.14, 0.029, 0.12], "C left in broken ligands by its first dose": [6.0, 12, 14, 14, 12, 11, 11], "at_300_°C_where_the_cycles_give_no_growth": {"left_on_each_nm2": {"O*": 13, "C2*": 7.5, "H*": 0.84, "C*": 0.12}}}, "optB88-vdW": {"outcomes": {"50 to 325 °C": "no growth of Mo, with solid C favoured", "350 to 650 °C": "self-limited growth"}, "°C": [100, 150, 200, 250, 300, 350, 400], "Mo in a cycle": [0, 0, 0, 0, 0, 2.6, 2.6], "Mo from the precursor alone, with no sink for its carbon": [0.0083, 0, 0, 0, 0, 0, 0], "Mo from the precursor alone, if its residues can form solids, and its carbon graphite, with no barrier": [0.01, 0.36, 0.49, 0.028, 0.024, 0.029, 0.79], "C left in broken ligands by its first dose": [2.2, 15, 15, 12, 11, 10, 9.9], "at_325_°C_where_the_cycles_give_no_growth": {"left_on_each_nm2": {"O*": 11, "C2*": 7.4, "C*": 0.21}, "Mo in a cycle, as the mean of the last 20 of 200 more": 2.7}}, "RPBE": {"outcomes": {"50 °C": "no growth of Mo, with solid Mo2C favoured", "75 to 375 °C": "no growth of Mo, with solid C favoured", "400 °C": "no growth of Mo, with solid Mo2C favoured", "425 to 650 °C": "self-limited growth"}, "°C": [100, 150, 200, 250, 300, 350, 400], "Mo in a cycle": [0, 0, 0, 0, 0, 0, 0.059], "Mo from the precursor alone, with no sink for its carbon": [0, 0, 0, 0, 0.012, 0, 0], "Mo from the precursor alone, if its residues can form solids, and its carbon graphite, with no barrier": [0, 0, 0, 1.2, 3.5, 18, 15], "C left in broken ligands by its first dose": [1.2, 0.19, 1.0, 4.3, 7.1, 9.0, 8.7], "at_400_°C_where_the_cycles_give_no_growth": {"left_on_each_nm2": {"C*": 5.8, "O*": 5.4, "C2*": 1.9}, "most_limiting_step": "C* + O* → CO*, in the dose and purge of HCOOH. Its barrier on the bare face is 1.83 eV. Made ten times faster both ways, it raises the growth a few cycles later from 0.059 to 3.1, the most of 25 tried that pile up no residue. Over the last 20 of 200 more cycles the mean growth is 3.1 with that haste, and 0.059 without."}}, "rev-vdW-DF2, if every adsorbate crowds every other": {"50 to 425 °C": "no growth of Mo, with solid C favoured", "450 °C": "self-limited growth, with solid MoC favoured", "475 to 650 °C": "no growth of Mo, with solid MoO2 favoured"}}, "one_simulated_cycle": {"about": "Cycle 11 of rev-vdW-DF2's simulation at 375 °C, on each nm². Only the largest amounts are given.", "doses": [{"dose": "Mo(CH2CHCH2)Cp(CO)2", "gases_given_off_less_taken_up": {"H2(g)": 11, "CO(g)": 7.7, "CO2(g)": 3.4, "Mo(CH2CHCH2)Cp(CO)2(g)": -2.5, "CH2CCH2(g)": 0.94, "CH3CHCH2(g)": 0.015}, "left_after_its_purge": {"O*": 12, "C*": 3.9, "C2*": 3.6}}, {"dose": "HCOOH", "gases_given_off_less_taken_up": {"HCOOH(g)": -13000000, "H2(g)": 13000000, "CO2(g)": 13000000, "CO(g)": 33, "H2O(g)": 1.3}, "left_after_its_purge": {"O*": 22}}]}, "simulated_window_up_to_400_°C": {"rev-vdW-DF2": "325 to 400 °C", "r²SCAN+rVV10": "350 to 400 °C", "optB88-vdW": "350 to 400 °C", "RPBE": "none", "agreement": "The functionals disagree on whether there is one.", "rev-vdW-DF2, if every adsorbate crowds every other": "none", "what the precursor's own deposition leaves of each window if its carbon can also become graphite with no barrier": {"rev-vdW-DF2": "325 to 375 °C", "r²SCAN+rVV10": "350 to 400 °C", "optB88-vdW": "350 to 375 °C"}, "caveat": "Within rev-vdW-DF2's window, a long dose of the precursor by itself favours solid C. It might go on decomposing on that solid, which the model can't show, so a real window may end far lower.", "solids_within_a_cycle": "At 375 °C rev-vdW-DF2 favours solid C after Mo(CH2CHCH2)Cp(CO)2, by 0.56 eV an atom; and MoO2 after HCOOH, by 0.59 eV an atom. The model keeps such atoms on top, for another dose to remove, so a real film may be less pure, or that solid.", "self-limited growth, without the window's other conditions": {"rev-vdW-DF2": "325 to 400 °C", "r²SCAN+rVV10": "325 to 400 °C", "optB88-vdW": "350 to 400 °C", "RPBE": "none"}}}